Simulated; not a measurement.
{"formula": "PtCuZn2", "space_group": "Pmmn", "property": "orbital make-up of the electronic states", "method": {"name": "r²SCAN, with Löwdin's projections of the states", "program": "our DFT code", "known_error": "In our tests on 61 crystals, our DFT code and VASP agreed within 0.05 eV on a centre and 1 point on a share nine times in ten, but another choice of orbitals often changes a share by 10 to 60% of itself, and typically moves a centre by 0.1 eV, or by 0.3 for an early metal's d and 0.7 for a metal's p."}, "notes": ["Our DFT code projects the states on free atoms' orbitals, made orthogonal by Löwdin's method, and our own script averages over energy, so counts and shares are approximate.", "A shell's centre is the mean energy of the middle 80% of its filled states, over all its element's atoms, and its marks are the means around their 10% and 90% points. Its count includes its share of the bonds, so a formally empty shell has one too.", "In our tests against measurement (in arXiv:1505.05245 and arXiv:2007.11150), r²SCAN put the d states of Zn and Cd 1.6 to 3.2 eV too high.", "Energies are from the Fermi level, and states are counted down to −12 eV, or −17 for Zn 3d. A shell may have gaps between its marks, so its centre is a mean and needn't be a level. Weight in a distant band can pull a mark far out, and the centre too.", "Densities of states are of both spins, and are converged to about 5%, except beside narrow peaks and in dips. Those at the Fermi level are averaged over about 0.1 eV, so beside a steep edge they take in its tail.", "These states are calculated without spin–orbit coupling, which would split Pt 5d."], "caution": "Some of these results are doubtful; see the notes after them.", "values": {"filled_shells": {"Pt 5d": {"electrons_per_atom": 9.4, "centre_eV": -3.67, "lower_mark_eV": -6.2, "upper_mark_eV": -2.0}, "Cu 3d": {"electrons_per_atom": 9.8, "centre_eV": -3.16, "lower_mark_eV": -4.5, "upper_mark_eV": -2.2}, "Zn 3d": {"electrons_per_atom": 10.0, "centre_eV": -7.67, "lower_mark_eV": -8.2, "upper_mark_eV": -6.8}}, "states_at_the_fermi_level_per_eV_per_atom": 0.31, "mean_states_per_eV_per_atom_in_ranges_from_the_fermi_level": {"−1.5 to 0 eV": 0.28, "−0.3 to 0 eV": 0.3, "0 to 0.3 eV": 0.28, "0 to 1.5 eV": 0.27}, "shares_at_the_fermi_level_percent": {"Pt 5d": 20, "Cu 3d": 9, "Zn 3d": 1, "the rest": 70}, "states_at_the_fermi_level_per_eV_per_atom_of_its_element": {"Pt 5d": 0.24, "Cu 3d": 0.11, "Zn 3d": 0.008}}, "structure": {"origin_choice": 2, "cell": {"a": 4.358, "b": 5.419, "c": 4.548}, "sites": [["Pt", "2a", 0.25, 0.25, 0.1899], ["Cu", "2b", 0.25, 0.75, 0.1774], ["Zn", "4e", 0.25, 0.0015, 0.6877]], "relaxed_in": "r²SCAN", "starting_structure": "a calculated one from the Open Quantum Materials Database"}, "ground_state": {"method": "r²SCAN", "program": "our DFT code", "energy_above_hull_meV_per_atom": 0, "magnetic_order": "none"}, "notes_on_the_results": {"notes": ["Within 1.5 eV of the Fermi level the density of states, per eV and atom and averaged over about 0.1 eV, is highest (0.36) at the lower end of that range. Within 1.5 eV of the Fermi level it is lowest (0.25) at −0.90 eV.", "The rest of the states lies in shells that aren't named, such as most elements' outer s, or in no orbital, as between the atoms. At the Fermi level it is so large that the named shells are a poor description. Most metals' empty p shells aren't projected on, so their neighbours' counts and shares take in part of that weight."]}, "run_times": {"this_property": ["Our DFT code, r²SCAN single point with density of states (8 atoms, 448 k-points, 2,700-point k-mesh for the density of states): 21 s on 16 vCPUs (AMD EPYC)."]}}